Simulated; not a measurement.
{"formula": "Cs4NpBr7", "space_group": "C2/m", "property": "magnetic ground state among collinear orders", "method": {"name": "r²SCAN+U (U = 1 eV on Np)", "program": "dft", "known_error": "Our tests don't give its error for the magnetic order of a compound of Np or Pu, and it can choose the wrong order, or give one to a crystal that really has none."}, "notes": ["The moments are spins alone, and a site's is that within a sphere whose radius is about 0.4 of its atom's shortest bond.", "The values with spin–orbit coupling rest on a further run, with no atom moved and the spins started along c. All the others leave it out. A small change in an actinide's spin doesn't show that the coupling matters little.", "The moments on neptunium are the spins alone, without the orbital moment, which opposes the spin and is usually as large or larger. The real moments on neptunium, and their order, may be quite different, or they may vanish.", "With spin–orbit coupling a gap in r²SCAN+U is usually too narrow, so it needn't be nearer the real one than the gap without."], "caution": "Some of these results are doubtful; see the notes after them.", "structure": {"cell": {"a": 18.189, "b": 5.923, "c": 12.339, "beta": 124.29}, "sites": [["Cs", "4i", 0.2685, 0, 0.6564], ["Cs", "4i", 0.4245, 0, 0.2363], ["Np", "2a", 0, 0, 0], ["Br", "2b", 0, 0.5, 0], ["Br", "4i", 0.0766, 0, 0.2757], ["Br", "4i", 0.17, 0, 0.034], ["Br", "4i", 0.3612, 0, 0.459]], "relaxed_in": "r²SCAN+U (U = 1 eV on Np)", "starting_structure": "a calculated one from the Alexandria database"}, "values": {"magnetic_order": "ferromagnetic", "kind_of_order_is_decided_in_this_method": false, "net_moment_μB_per_formula_unit": 4.0, "magnetisation_T": 0.085, "site_moments_μB": {"Np": 3.76}, "with_spin_orbit": {"sizes_of_spin_moments_μB": {"Np": 3.63}, "net_spin_moment_μB_per_formula_unit": 3.88}, "without_it_on_the_same_k_points": {"sizes_of_spin_moments_μB": {"Np": 3.76}, "net_spin_moment_μB_per_formula_unit": 4.0}, "list_of_orders": [{"order": "spins opposed in none of the Np–Np pairs at 5.92 Å, all at 9.56 Å and all at 10.83 Å", "energy_meV_per_magnetic_atom": 0.0}, {"order": "spins opposed in none of the Np–Np pairs at 5.92 Å, none at 9.56 Å and all at 10.83 Å", "energy_meV_per_magnetic_atom": 0.0}, {"order": "parallel spins", "energy_meV_per_magnetic_atom": 0}, {"order": "spins opposed in none of the Np–Np pairs at 5.92 Å, all at 9.56 Å and none at 10.83 Å", "energy_meV_per_magnetic_atom": 0.0}, {"order": "spins opposed in all of the Np–Np pairs at 5.92 Å, half at 9.56 Å and half at 10.83 Å", "energy_meV_per_magnetic_atom": 1.5}]}, "ground_state": {"method": "r²SCAN+U", "program": "dft", "energy_above_hull_meV_per_atom": 51}, "notes_on_the_results": {"notes": ["By their coarse meshes of k-points, the list's energies can be several meV off.", "The magnetic order is undecided, since the lowest states are too close to rank with confidence. One of them has opposed spins and no net moment, and the values are for another. The pairs that Br bridges at over 140° are Np–Br–Np at 5.92 Å (180°).", "This is the lowest state found from five collinear starts. The list's distances and energies, per Np, are from rougher runs with fewer k-points, on the structure relaxed from parallel spins. With the full k-points, and relaxed only where that promised a gain, the best other state lies within 0.1 meV per Np of it. In the rougher runs, an opposed order at +1.5 meV per Np has a gap in r²SCAN+U that is 0.16 eV wider than parallel spins'.", "The electrons with a U may settle in several states, and this is the lowest that a search found in this cell."]}}